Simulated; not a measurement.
{"formula": "MgHg3Te4", "space_group": "P-43m", "property": "point defect", "of": {"defect": "F on Te's site"}, "method": {"name": "r²SCAN+rVV10 supercell at one k-point, searched from several starting structures in PBEsol, corrected for its size, and set against HSE06's band edges", "program": "VASP 6.6.1, with our DFT code for the band edges and the permittivity, and pydefect 0.10.1 for the correction", "known_error": "Twenty donors' levels were 0.15 eV from measured ones on average, but the seven deeper than 0.1 eV were 0.4 off and the worst 1.4; formation energies were 0.5 eV off for Schottky and Frenkel pairs, nearly all in halides, and a like calculation of neutral oxygen vacancies was 0.8 eV off."}, "notes": ["Charges from +1 to −3 were calculated, in a supercell of 48 atoms whose images lie 11.3 Å apart. There, at one mean-value k-point, away from Γ, VASP relaxed 22 defect structures with PBEsol, and then, with r²SCAN+rVV10, the best at each charge that the defect held. A relaxation stops, often at its first step in the second functional, once it is predicted to gain under 4 meV more in the first or 8 meV in the second, and that gain is counted. One that runs out of steps may have up to 50 meV left. The size correction (after Kumagai and Oba) uses a static permittivity of 16.8, from our DFT code's perturbation theory with r²SCAN. That functional gives this crystal a direct gap of only 0.40 eV, so the permittivity is a rough one, from a coarse k-mesh that avoids the points of high symmetry.", "F₂ is taken as no richer than at 1000 K and 1 bar, and all else is at 0 K.", "Only the nearest neighbours are listed, so longer bonds may be left out.", "The remaining notes are on the crystal's structure and ground state.", "The ground state's two gaps alone don't show whether spin–orbit coupling has inverted the bands.", "With spin–orbit coupling a gap in r²SCAN+rVV10 is usually too narrow, unless the bands are inverted, so it needn't be nearer the real one than the gap without."], "caution": "Some of these results are doubtful; see the notes after them.", "values": {"host_band_gap_eV": 0.77, "stable_charges": [1, 0], "transition_levels": [{"charges": "+1/0", "above_valence_band_eV": 0.76, "below_conduction_band_eV": 0.0, "kind": "shallow donor"}], "formation_energy_with_fermi_level_at_valence_band_top_eV": {"+1": 1.53, "0": 2.29, "-1": 3.11}, "formation_energy_with_fermi_level_in_mid_gap_eV": 1.91, "growth_for_these_energies": {"favours_the_defect": "most", "chemical_potentials_from_elements_at_0_K_eV": {"F": -4.94, "Te": -0.32}, "in_equilibrium_with": ["the phases into which the crystal would decompose, in its place", "elemental Hg", "solid HgTe from the Materials Project", "solid MgTe from the Materials Project", "solid MgF₂ from the Materials Project"]}}, "structure": {"cell": {"a": 6.504}, "sites": [["Mg", "1a", 0, 0, 0], ["Hg", "3c", 0, 0.5, 0.5], ["Te", "4e", 0.2473, 0.2473, 0.2473]], "relaxed_in": "r²SCAN+rVV10", "starting_structure": "a calculated one, made by putting other elements into a structure from the Materials Project or the Crystallography Open Database and relaxing it with the learned potential PET-OMat"}, "ground_state": {"method": "r²SCAN+rVV10", "program": "our DFT code", "energy_above_hull_meV_per_atom": 13, "magnetic_order": "none"}, "notes_on_the_results": {"notes": ["Aligned by the mean electrostatic potential, HSE06's valence-band top lies 0.21 eV below r²SCAN+rVV10's, and its conduction-band bottom 0.19 eV above r²SCAN+rVV10's, whose gap is 0.36 eV with the supercell's settings. These values leave out spin–orbit coupling, which narrows the ground state's gap by 0.24 eV. Unless it is said below, a deep level stays put while those edges move, so its depth changes by that edge's shift.", "The level (+1/0) is shallow: no deeper state of its electron was found by a search that began in PBEsol, and a hydrogen-like model with a calculated band mass of 0.07 free-electron masses binds it by under 0.01 eV. No negative state was found to be stable in the gap (though the crossing (+1/−1) lies only 0.02 eV inside the conduction band).", "At a charge of +1, it has 1 Mg at 1.80 Å, where Te had 1 Mg at 2.79 Å and 3 Hg at 2.83 Å (of which 3 Hg are now 3.18 to 3.89 Å away), and lies 0.6 Å off the site.", "At a charge of −1 it or the atoms near it can rearrange, but the best such structure that was found misses being stable by 0.05 eV where it comes nearest: it has 1 Mg at 1.83 Å and 2 Hg at 2.68 to 2.99 Å, where Te had 1 Mg at 2.79 Å and 3 Hg at 2.83 Å (of which 1 Hg is now 3.49 Å away), and lies 1.2 Å off the site, and one Hg atom has moved 1.6 Å towards the defect's site.", "These energies put the crystal 13 meV per atom above its competing phases of other formulas, which is within the functional's error, so it is taken as level with them, which narrows the chemical potentials' range or fixes them.", "With the Fermi level at the valence-band top, the formation energy is 4.56 eV at a charge of −2 and 5.54 eV at −3. By these runs those charges are never stable, and in a larger cell the defect may not keep them.", "Another form of this crystal is 1 meV per atom lower, so this one may be unstable to a distortion that this supercell can't hold.", "The remaining notes are on the crystal's structure and ground state.", "In r²SCAN+rVV10, a gap as narrow as this crystal's is often half the real one, or less."]}, "run_times": {"this_property": ["Our DFT code, r²SCAN single point, 2 runs (8 atoms): 5 s (32 k-points) and 10 s (128 k-points) on 4 vCPUs (Intel Xeon 6975P-C).", "Our DFT code, r²SCAN single point with band energies, 3 runs (8 atoms, 5×5×5 k-mesh): from 7 s (bands at 4 k-points) to 26 s (bands at 36 k-points) on 4 vCPUs, summing to 45 s.", "Our DFT code, HSE06 single point with band energies (8 atoms, 54 k-points, bands at 1 k-point): 41 s on 16 vCPUs (AMD EPYC).", "Our DFT code, r²SCAN DFPT permittivity and Born charges with their ground state (8 atoms, 32 k-points): 5.0 min on 4 vCPUs (Intel Xeon 6975P-C).", "Our DFT code, r²SCAN DFPT Γ-point phonons with their ground state (8 atoms, 32 k-points): 13 min on 4 vCPUs (Intel Xeon 6975P-C).", "pydefect, finite-size charge corrections, 27 runs: 2 to 5 s each on 4 vCPUs (AMD EPYC), summing to 76 s.", "Its runs, timed or not, include those on the perfect crystal, and any on an element, but not those behind its hull of competing phases."]}}